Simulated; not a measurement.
{"formula": "Ca3Pt7Au2", "space_group": "R-3m", "property": "plasma frequency and Fermi velocity", "method": {"name": "r²SCAN", "program": "The DFT code and BoltzTraP2 26.3.1", "known_error": "In our tests on 28 metals, its plasma frequencies missed the measured ones by 13% in the median and were mostly too high, most of all in the magnets Fe and FeSn, at 1.7 and 2.6 times the measured."}, "notes": ["BoltzTraP2 interpolated the bands from 290 irreducible k-points. The sums over the Fermi surface are at 300 K, without spin–orbit coupling. The plasma frequency is Drude's, unscreened. All electrons are taken to have one mean free path λ, which isn't calculated. Correlations that make electrons heavier are left out."], "structure": {"cell": {"a": 5.41, "c": 26.742}, "sites": [["Ca", "3a", 0, 0, 0], ["Ca", "6c", 0, 0, 0.1414], ["Pt", "3b", 0, 0, 0.5], ["Pt", "18h", 0.1649, 0.8351, 0.247], ["Au", "6c", 0, 0, 0.3331]], "relaxed_in": "r²SCAN", "starting_structure": "a calculated one from the Alexandria database"}, "values": {"plasma_frequency_eV": 3.21, "rms_fermi_velocity_1e5_m_per_s": 3.47, "resistivity_times_mean_free_path_1e-16_ohm_m2": 18.7, "lowest_plasma_frequency_eV": 2.74, "highest_plasma_frequency_eV": 3.43, "resistivity_times_mean_free_path_along_best_axis_1e-16_ohm_m2": 17.4, "resistivity_times_mean_free_path_along_worst_axis_1e-16_ohm_m2": 21.8}, "ground_state": {"method": "r²SCAN", "program": "dft", "energy_above_hull_meV_per_atom": 0, "magnetic_order": "none"}, "notes_on_the_results": {"notes": ["The plasma frequency is 3.43 eV in the ab plane and 2.74 along c, with a root mean square of 3.21. On their own k-mesh, these sums have 0.62 states per eV and atom at the Fermi level.", "The resistivity times λ is 17.4 × 10⁻¹⁶ Ω m² in the ab plane and 21.8 along c, with a harmonic mean of 18.7."]}, "run_times": {"this_property": ["r²SCAN single point with band energies, 5 runs (12 atoms, 242 k-points): from 12 s (bands at 48 k-points) to 30 s (bands at 320 k-points) on 16 vCPUs (AMD EPYC), summing to 1.8 min.", "BoltzTraP2, band interpolation and Boltzmann transport, 3 runs (12 atoms, 8 bands): from 4 s (48 irreducible k-points) to 4 s (290 irreducible k-points) on 4 vCPUs (AMD EPYC), summing to 12 s.", "Together these used 30 vCPU-minutes."]}}